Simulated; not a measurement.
{"formula": "Bi4NbO8Br", "space_group": "Pbcn", "property": "orbital make-up of the electronic states", "method": {"name": "r²SCAN, with Löwdin's projections of the states", "program": "our DFT code", "known_error": "In our tests on 61 crystals, our DFT code and VASP agreed within 0.05 eV on a centre and 1 point on a share nine times in ten, but another choice of orbitals often changes a share by 10 to 60% of itself, and typically moves a centre by 0.1 eV, or by 0.3 for an early metal's d and 0.7 for a metal's p."}, "notes": ["Our DFT code projects the states on free atoms' orbitals, made orthogonal by Löwdin's method, and our own script averages over energy, so counts and shares are approximate.", "A shell's centre is the mean energy of the middle 80% of its filled states, over all its element's atoms, and its marks are the means around their 10% and 90% points. Its count includes its share of the bonds, so a formally empty shell has one too.", "What a shell has below the lowest energy that is counted, as in the 2s bands of N, O and F, is left out, so its count can be short.", "Energies are from the valence-band top, and states are counted down to −12 eV, or −17 for Bi 6s. A shell may have gaps between its marks, so its centre is a mean and needn't be a level. Weight in a distant band can pull a mark far out, and the centre too.", "The shares of the highest filled and the lowest empty state are means over any states that are degenerate with them. Those within 0.3 eV can differ, since a flatter band nearby can outweigh that state.", "The rest of the states lies in shells that aren't named, such as most elements' outer s, or in no orbital, as between the atoms. Most metals' empty p shells aren't projected on, so their neighbours' counts and shares take in part of that weight.", "These states are calculated without spin–orbit coupling, which would split Bi 6p and Br 4p.", "The remaining notes are on the crystal's structure and ground state.", "With spin–orbit coupling a gap in r²SCAN is usually too narrow, so it needn't be nearer the real one than the gap without."], "caution": "The crystal's structure or ground state is in some doubt; see the notes after the results.", "values": {"filled_shells": {"Bi 6s": {"electrons_per_atom": 1.8, "centre_eV": -8.12, "lower_mark_eV": -9.9, "upper_mark_eV": -1.0}, "Bi 6p": {"electrons_per_atom": 1.4, "centre_eV": -3.35, "lower_mark_eV": -4.8, "upper_mark_eV": -1.2}, "Nb 4d": {"electrons_per_atom": 2.5, "centre_eV": -3.51, "lower_mark_eV": -4.9, "upper_mark_eV": -1.7}, "O 2p": {"electrons_per_atom": 4.9, "centre_eV": -2.35, "lower_mark_eV": -5.1, "upper_mark_eV": -0.6}, "Br 4p": {"electrons_per_atom": 5.6, "centre_eV": -1.57, "lower_mark_eV": -3.3, "upper_mark_eV": -0.7}}, "shares_within_0.3_eV_of_the_valence_band_top_percent": {"O 2p": 77, "Bi 6s": 12, "Br 4p": 5, "Bi 6p": 4, "Nb 4d": 1, "the rest": 2}, "shares_within_0.3_eV_of_the_conduction_band_bottom_percent": {"Bi 6p": 73, "Bi 6s": 5, "O 2p": 5, "Br 4p": 2, "Nb 4d": 1, "the rest": 14}, "shares_of_the_highest_filled_state_percent": {"O 2p": 93, "Bi 6s": 4, "Bi 6p": 1, "the rest": 1}, "shares_of_the_lowest_empty_state_percent": {"Bi 6p": 75, "Bi 6s": 5, "O 2p": 3, "Nb 4d": 2, "the rest": 15}}, "structure": {"cell": {"a": 5.52, "b": 5.577, "c": 29.411}, "sites": [["Bi", "8d", 0.0095, 0.4906, 0.0725], ["Bi", "8d", 0.0224, 0.0599, 0.8405], ["Nb", "4c", 0, 0.5049, 0.25], ["O", "8d", 0.094, 0.4303, 0.8141], ["O", "8d", 0.2426, 0.2538, 0.6096], ["O", "8d", 0.2481, 0.2035, 0.7357], ["O", "8d", 0.2498, 0.2444, 0.8918], ["Br", "4a", 0, 0, 0]], "relaxed_in": "r²SCAN", "starting_structure": "a calculated one from the Materials Project"}, "ground_state": {"method": "r²SCAN", "program": "our DFT code", "energy_above_hull_meV_per_atom": 0, "magnetic_order": "none"}, "notes_on_the_results": {"notes": ["The remaining notes are on the crystal's structure and ground state.", "The crystal's relaxation began in space group Pna2_1 with 56 atoms in the primitive cell, and ended within 0.03 Å of the higher symmetry of space group Pbcn.", "The ground state's band edges weren't searched for again with spin–orbit coupling, so its gap with that may be too wide.", "Without spin–orbit coupling, a wide gap in r²SCAN of an oxide of Bi is typically within about 10% of the measured edge of absorption."]}, "run_times": {"this_property": ["Our DFT code, r²SCAN single point with density of states (56 atoms, 75 k-points, 300-point k-mesh for the density of states): 6.9 min on 16 vCPUs (Intel Xeon)."]}}